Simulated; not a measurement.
{"series": "on amorphous SiO₂ with 4.1 OH per nm²: first MCl₅ binds at O–H and loses Cl as HCl; and in this step the grafted group loses Cl as HCl to another O–H", "what_changes": "the central atom M", "about": "These values are gathered from the members' own records, and the series may have further members that aren't given here. A pair of members is compared in the methods that have both. The methods disagree on it if two put it in opposite orders, each by more than any stated margin, and it's otherwise too close to tell if one is within that margin. Signs are counted likewise. A percentage is null where the mean size is within the margin. Agreement between methods doesn't show that they're right.", "quantities": [{"quantity": "the barrier from the lowest earlier minimum on the surface to the saddle, in eV", "methods_and_checks": [{"for": ["Mo", "Nb", "W"], "about": "Plane-wave PAW DFT on slabs in the DFT code, with no zero-point terms. A learned potential proposed the structures, r²SCAN+rVV10 converged them, and any other method is a single point on those. This sort of step missed our check against measurements. Against 4 measured apparent activation energies, of silanes with silica's OH and of water with Al–CH₃, with zero-point terms added, r²SCAN+rVV10 was off by 0.27 eV on average (31% of their mean size), and too low in 2. On the same structures the error was 0.26 eV (30%) in HSE06-D3(BJ), 0.28 eV (33%) in rev-vdW-DF2, 0.48 eV (56%) in RPBE. Of 5 differences over 0.3 eV between those cases, r²SCAN+rVV10 had the right sign in 3, and was off by 0.45 eV (55%) on average. One reference was measured in supercritical CO₂, and one is our slope through two measured rates. No barrier of a metal precursor, or on a nitride, was checked. As a rough test of energies, one molecule's ligand exchanges in r²SCAN+rVV10 released this share of a whole cycle's measured heat, which includes the film's condensation: 72% for Al₂O₃. RPBE has no dispersion term, so can put a state that dispersion binds, as it does a large adsorbed molecule, far too high. The methods' agreement is therefore also counted without it. A value “on a cluster” is a hybrid's on the slab, corrected to the named method on a cluster that is cut from it, and so isn't independent of that hybrid's."}, {"for": ["Ta"], "about": "Plane-wave PAW DFT on slabs in the DFT code, with no zero-point terms. A learned potential proposed the structures, r²SCAN+rVV10 converged them, and any other method is a single point on those. This sort of step missed our check against measurements. Against 4 measured apparent activation energies, of silanes with silica's OH and of water with Al–CH₃, with zero-point terms added, r²SCAN+rVV10 was off by 0.27 eV on average (31% of their mean size), and too low in 2. On the same structures the error was 0.26 eV (30%) in HSE06-D3(BJ), 0.28 eV (33%) in rev-vdW-DF2, 0.48 eV (56%) in RPBE. Of 5 differences over 0.3 eV between those cases, r²SCAN+rVV10 had the right sign in 3, and was off by 0.45 eV (55%) on average. One reference was measured in supercritical CO₂, and one is our slope through two measured rates. No barrier of a metal precursor, or on a nitride, was checked. As a rough test of energies, one molecule's ligand exchanges in r²SCAN+rVV10 released this share of a whole cycle's measured heat, which includes the film's condensation: 72% for Al₂O₃. RPBE has no dispersion term, so can put a state that dispersion binds, as it does a large adsorbed molecule, far too high. The methods' agreement is therefore also counted without it."}], "members": [{"member": "Mo", "note": "Its own record lists a doubt. Its first exchange was kept to paired silanols, and so may be at another site than that exchange's own record has. Its path starts with a bond already parted, so its barrier may be only a later part's. It lies at whichever site of one amorphous patch its own search chose, so a difference from another member can be that of their sites.", "r²SCAN+rVV10": 0.55, "CCSD(T) on a cluster": 0.69, "HSE06-D3(BJ)": 0.61, "rev-vdW-DF2": 0.53, "RPBE": 0.71, "ωB97M-V on a cluster": 0.67}, {"member": "Nb", "note": "Its own record lists a doubt. Its first exchange was kept to paired silanols, and so may be at another site than that exchange's own record has. Its path starts with a bond already parted, so its barrier may be only a later part's. It lies at whichever site of one amorphous patch its own search chose, so a difference from another member can be that of their sites.", "r²SCAN+rVV10": 0.58, "CCSD(T) on a cluster": 0.65, "HSE06-D3(BJ)": 0.58, "rev-vdW-DF2": 0.55, "RPBE": 0.5, "ωB97M-V": 0.64}, {"member": "Ta", "note": "Its own record lists a doubt. Its first exchange was kept to paired silanols, and so may be at another site than that exchange's own record has. Its path starts with a bond already parted, so its barrier may be only a later part's. It lies at whichever site of one amorphous patch its own search chose, so a difference from another member can be that of their sites. Its saddle is very loose, or another motion's.", "r²SCAN+rVV10": 0.49, "HSE06-D3(BJ)": 0.48, "rev-vdW-DF2": 0.46, "RPBE": 0.35, "ωB97M-V": 0.49}, {"member": "W", "note": "Its own record lists a doubt. Its first exchange was kept to paired silanols, and so may be at another site than that exchange's own record has. Its path starts with a bond already parted, so its barrier may be only a later part's. It lies at whichever site of one amorphous patch its own search chose, so a difference from another member can be that of their sites.", "r²SCAN+rVV10": 0.68, "HSE06-D3(BJ)": 0.71, "rev-vdW-DF2": 0.64, "RPBE": 0.58, "ωB97M-V on a cluster": 0.77}], "agreement": {"margin": 0.03, "all methods but CCSD(T) on a cluster and RPBE and ωB97M-V on a cluster": {"on_each_member's_sign": {"agree": 4, "disagree": 0}, "on_each_pair's_order": {"agree": 5, "disagree": 0, "too_close_to_tell": 1}}, "all methods": {"on_each_member's_sign": {"agree": 4, "disagree": 0}, "on_each_pair's_order": {"agree": 4, "disagree": 1, "too_close_to_tell": 1}}, "HSE06-D3(BJ) against r²SCAN+rVV10": {"on_each_member's_sign": {"agree": 4, "disagree": 0}, "on_each_pair's_order": {"agree": 5, "disagree": 0, "too_close_to_tell": 1}, "mean_difference": 0.02, "mean_absolute_difference_as_percent_of_the_mean_size": 4.3, "mean_absolute_difference_in_changes_between_members_as_percent_of_their_mean_size": 40.0}, "rev-vdW-DF2 against r²SCAN+rVV10": {"on_each_member's_sign": {"agree": 4, "disagree": 0}, "on_each_pair's_order": {"agree": 5, "disagree": 0, "too_close_to_tell": 1}, "mean_difference": -0.03, "mean_absolute_difference_as_percent_of_the_mean_size": 5.2, "mean_absolute_difference_in_changes_between_members_as_percent_of_their_mean_size": 10.0}, "ωB97M-V against r²SCAN+rVV10": {"on_each_member's_sign": {"agree": 2, "disagree": 0}, "on_each_pair's_order": {"agree": 1, "disagree": 0}, "mean_difference": 0.03, "mean_absolute_difference_as_percent_of_the_mean_size": 5.6, "mean_absolute_difference_in_changes_between_members_as_percent_of_their_mean_size": 66.7}, "RPBE against r²SCAN+rVV10": {"on_each_member's_sign": {"agree": 4, "disagree": 0}, "on_each_pair's_order": {"agree": 4, "disagree": 1, "too_close_to_tell": 1}, "mean_difference": -0.04, "mean_absolute_difference_as_percent_of_the_mean_size": 20.9, "mean_absolute_difference_in_changes_between_members_as_percent_of_their_mean_size": 153.3}, "CCSD(T) on a cluster against r²SCAN+rVV10": {"on_each_member's_sign": {"agree": 2, "disagree": 0}, "on_each_pair's_order": {"agree": 0, "disagree": 0, "too_close_to_tell": 1}, "mean_difference": 0.105, "mean_absolute_difference_as_percent_of_the_mean_size": 18.6, "mean_absolute_difference_in_changes_between_members_as_percent_of_their_mean_size": null}, "ωB97M-V on a cluster against r²SCAN+rVV10": {"on_each_member's_sign": {"agree": 2, "disagree": 0}, "on_each_pair's_order": {"agree": 1, "disagree": 0}, "mean_difference": 0.105, "mean_absolute_difference_as_percent_of_the_mean_size": 17.1, "mean_absolute_difference_in_changes_between_members_as_percent_of_their_mean_size": 23.1}}}, {"quantity": "the largest rise on the whole way from the reactants to the products, any desorption included, in eV", "methods_and_checks": [{"for": ["Mo", "Nb", "W"], "about": "Plane-wave PAW DFT on slabs in the DFT code, with no zero-point terms. A learned potential proposed the structures, r²SCAN+rVV10 converged them, and any other method is a single point on those. This sort of step missed our check against measurements. Against 4 measured apparent activation energies, of silanes with silica's OH and of water with Al–CH₃, with zero-point terms added, r²SCAN+rVV10 was off by 0.27 eV on average (31% of their mean size), and too low in 2. On the same structures the error was 0.26 eV (30%) in HSE06-D3(BJ), 0.28 eV (33%) in rev-vdW-DF2, 0.48 eV (56%) in RPBE. Of 5 differences over 0.3 eV between those cases, r²SCAN+rVV10 had the right sign in 3, and was off by 0.45 eV (55%) on average. One reference was measured in supercritical CO₂, and one is our slope through two measured rates. No barrier of a metal precursor, or on a nitride, was checked. As a rough test of energies, one molecule's ligand exchanges in r²SCAN+rVV10 released this share of a whole cycle's measured heat, which includes the film's condensation: 72% for Al₂O₃. RPBE has no dispersion term, so can put a state that dispersion binds, as it does a large adsorbed molecule, far too high. The methods' agreement is therefore also counted without it. A value “on a cluster” is a hybrid's on the slab, corrected to the named method on a cluster that is cut from it, and so isn't independent of that hybrid's."}, {"for": ["Ta"], "about": "Plane-wave PAW DFT on slabs in the DFT code, with no zero-point terms. A learned potential proposed the structures, r²SCAN+rVV10 converged them, and any other method is a single point on those. This sort of step missed our check against measurements. Against 4 measured apparent activation energies, of silanes with silica's OH and of water with Al–CH₃, with zero-point terms added, r²SCAN+rVV10 was off by 0.27 eV on average (31% of their mean size), and too low in 2. On the same structures the error was 0.26 eV (30%) in HSE06-D3(BJ), 0.28 eV (33%) in rev-vdW-DF2, 0.48 eV (56%) in RPBE. Of 5 differences over 0.3 eV between those cases, r²SCAN+rVV10 had the right sign in 3, and was off by 0.45 eV (55%) on average. One reference was measured in supercritical CO₂, and one is our slope through two measured rates. No barrier of a metal precursor, or on a nitride, was checked. As a rough test of energies, one molecule's ligand exchanges in r²SCAN+rVV10 released this share of a whole cycle's measured heat, which includes the film's condensation: 72% for Al₂O₃. RPBE has no dispersion term, so can put a state that dispersion binds, as it does a large adsorbed molecule, far too high. The methods' agreement is therefore also counted without it."}], "members": [{"member": "Mo", "note": "Its own record lists a doubt. Its first exchange was kept to paired silanols, and so may be at another site than that exchange's own record has. Its path starts with a bond already parted, so its barrier may be only a later part's. It lies at whichever site of one amorphous patch its own search chose, so a difference from another member can be that of their sites.", "r²SCAN+rVV10": 0.97, "CCSD(T) on a cluster": 0.84, "HSE06-D3(BJ)": 0.85, "rev-vdW-DF2": 0.89, "RPBE": 0.71, "ωB97M-V on a cluster": 0.84}, {"member": "Nb", "note": "Its own record lists a doubt. Its first exchange was kept to paired silanols, and so may be at another site than that exchange's own record has. Its path starts with a bond already parted, so its barrier may be only a later part's. It lies at whichever site of one amorphous patch its own search chose, so a difference from another member can be that of their sites.", "r²SCAN+rVV10": 0.89, "CCSD(T) on a cluster": 0.76, "HSE06-D3(BJ)": 0.77, "rev-vdW-DF2": 0.74, "RPBE": 0.5, "ωB97M-V": 0.78}, {"member": "Ta", "note": "Its own record lists a doubt. Its first exchange was kept to paired silanols, and so may be at another site than that exchange's own record has. Its path starts with a bond already parted, so its barrier may be only a later part's. It lies at whichever site of one amorphous patch its own search chose, so a difference from another member can be that of their sites.", "r²SCAN+rVV10": 0.9, "HSE06-D3(BJ)": 0.81, "rev-vdW-DF2": 0.75, "RPBE": 0.35, "ωB97M-V": 0.83}, {"member": "W", "note": "Its own record lists a doubt. Its first exchange was kept to paired silanols, and so may be at another site than that exchange's own record has. Its path starts with a bond already parted, so its barrier may be only a later part's. It lies at whichever site of one amorphous patch its own search chose, so a difference from another member can be that of their sites.", "r²SCAN+rVV10": 1.07, "HSE06-D3(BJ)": 0.97, "rev-vdW-DF2": 0.98, "RPBE": 0.58, "ωB97M-V on a cluster": 0.97}], "agreement": {"margin": 0.03, "all methods but CCSD(T) on a cluster and RPBE and ωB97M-V on a cluster": {"on_each_member's_sign": {"agree": 4, "disagree": 0}, "on_each_pair's_order": {"agree": 5, "disagree": 0, "too_close_to_tell": 1}}, "all methods": {"on_each_member's_sign": {"agree": 4, "disagree": 0}, "on_each_pair's_order": {"agree": 4, "disagree": 2}}, "HSE06-D3(BJ) against r²SCAN+rVV10": {"on_each_member's_sign": {"agree": 4, "disagree": 0}, "on_each_pair's_order": {"agree": 5, "disagree": 0, "too_close_to_tell": 1}, "mean_difference": -0.108, "mean_absolute_difference_as_percent_of_the_mean_size": 11.2, "mean_absolute_difference_in_changes_between_members_as_percent_of_their_mean_size": 18.0}, "rev-vdW-DF2 against r²SCAN+rVV10": {"on_each_member's_sign": {"agree": 4, "disagree": 0}, "on_each_pair's_order": {"agree": 5, "disagree": 0, "too_close_to_tell": 1}, "mean_difference": -0.118, "mean_absolute_difference_as_percent_of_the_mean_size": 12.3, "mean_absolute_difference_in_changes_between_members_as_percent_of_their_mean_size": 44.3}, "ωB97M-V against r²SCAN+rVV10": {"on_each_member's_sign": {"agree": 2, "disagree": 0}, "on_each_pair's_order": {"agree": 0, "disagree": 0, "too_close_to_tell": 1}, "mean_difference": -0.09, "mean_absolute_difference_as_percent_of_the_mean_size": 10.1, "mean_absolute_difference_in_changes_between_members_as_percent_of_their_mean_size": null}, "RPBE against r²SCAN+rVV10": {"on_each_member's_sign": {"agree": 4, "disagree": 0}, "on_each_pair's_order": {"agree": 4, "disagree": 1, "too_close_to_tell": 1}, "mean_difference": -0.423, "mean_absolute_difference_as_percent_of_the_mean_size": 44.1, "mean_absolute_difference_in_changes_between_members_as_percent_of_their_mean_size": 159.0}, "CCSD(T) on a cluster against r²SCAN+rVV10": {"on_each_member's_sign": {"agree": 2, "disagree": 0}, "on_each_pair's_order": {"agree": 1, "disagree": 0}, "mean_difference": -0.13, "mean_absolute_difference_as_percent_of_the_mean_size": 14.0, "mean_absolute_difference_in_changes_between_members_as_percent_of_their_mean_size": 0.0}, "ωB97M-V on a cluster against r²SCAN+rVV10": {"on_each_member's_sign": {"agree": 2, "disagree": 0}, "on_each_pair's_order": {"agree": 1, "disagree": 0}, "mean_difference": -0.115, "mean_absolute_difference_as_percent_of_the_mean_size": 11.3, "mean_absolute_difference_in_changes_between_members_as_percent_of_their_mean_size": 30.0}}}, {"quantity": "the reaction energy, in eV", "methods_and_checks": [{"for": ["Mo", "Nb", "W"], "about": "Plane-wave PAW DFT on slabs in the DFT code, with no zero-point terms. A learned potential proposed the structures, r²SCAN+rVV10 converged them, and any other method is a single point on those. This sort of step missed our check against measurements. Against 4 measured apparent activation energies, of silanes with silica's OH and of water with Al–CH₃, with zero-point terms added, r²SCAN+rVV10 was off by 0.27 eV on average (31% of their mean size), and too low in 2. On the same structures the error was 0.26 eV (30%) in HSE06-D3(BJ), 0.28 eV (33%) in rev-vdW-DF2, 0.48 eV (56%) in RPBE. Of 5 differences over 0.3 eV between those cases, r²SCAN+rVV10 had the right sign in 3, and was off by 0.45 eV (55%) on average. One reference was measured in supercritical CO₂, and one is our slope through two measured rates. No barrier of a metal precursor, or on a nitride, was checked. As a rough test of energies, one molecule's ligand exchanges in r²SCAN+rVV10 released this share of a whole cycle's measured heat, which includes the film's condensation: 72% for Al₂O₃. RPBE has no dispersion term, so can put a state that dispersion binds, as it does a large adsorbed molecule, far too high. The methods' agreement is therefore also counted without it. A value “on a cluster” is a hybrid's on the slab, corrected to the named method on a cluster that is cut from it, and so isn't independent of that hybrid's."}, {"for": ["Ta"], "about": "Plane-wave PAW DFT on slabs in the DFT code, with no zero-point terms. A learned potential proposed the structures, r²SCAN+rVV10 converged them, and any other method is a single point on those. This sort of step missed our check against measurements. Against 4 measured apparent activation energies, of silanes with silica's OH and of water with Al–CH₃, with zero-point terms added, r²SCAN+rVV10 was off by 0.27 eV on average (31% of their mean size), and too low in 2. On the same structures the error was 0.26 eV (30%) in HSE06-D3(BJ), 0.28 eV (33%) in rev-vdW-DF2, 0.48 eV (56%) in RPBE. Of 5 differences over 0.3 eV between those cases, r²SCAN+rVV10 had the right sign in 3, and was off by 0.45 eV (55%) on average. One reference was measured in supercritical CO₂, and one is our slope through two measured rates. No barrier of a metal precursor, or on a nitride, was checked. As a rough test of energies, one molecule's ligand exchanges in r²SCAN+rVV10 released this share of a whole cycle's measured heat, which includes the film's condensation: 72% for Al₂O₃. RPBE has no dispersion term, so can put a state that dispersion binds, as it does a large adsorbed molecule, far too high. The methods' agreement is therefore also counted without it."}], "members": [{"member": "Mo", "note": "Its own record lists a doubt. Its first exchange was kept to paired silanols, and so may be at another site than that exchange's own record has. Its path starts with a bond already parted, so its barrier may be only a later part's. It lies at whichever site of one amorphous patch its own search chose, so a difference from another member can be that of their sites.", "r²SCAN+rVV10": 0.97, "CCSD(T) on a cluster": 0.84, "HSE06-D3(BJ)": 0.85, "rev-vdW-DF2": 0.89, "RPBE": 0.47, "ωB97M-V on a cluster": 0.84}, {"member": "Nb", "note": "Its own record lists a doubt. Its first exchange was kept to paired silanols, and so may be at another site than that exchange's own record has. Its path starts with a bond already parted, so its barrier may be only a later part's. It lies at whichever site of one amorphous patch its own search chose, so a difference from another member can be that of their sites.", "r²SCAN+rVV10": 0.72, "HSE06-D3(BJ)": 0.64, "rev-vdW-DF2": 0.61, "RPBE": 0.08, "ωB97M-V": 0.62}, {"member": "Ta", "note": "Its own record lists a doubt. Its first exchange was kept to paired silanols, and so may be at another site than that exchange's own record has. Its path starts with a bond already parted, so its barrier may be only a later part's. It lies at whichever site of one amorphous patch its own search chose, so a difference from another member can be that of their sites.", "r²SCAN+rVV10": 0.72, "HSE06-D3(BJ)": 0.68, "rev-vdW-DF2": 0.61, "RPBE": 0.09, "ωB97M-V": 0.66}, {"member": "W", "note": "Its own record lists a doubt. Its first exchange was kept to paired silanols, and so may be at another site than that exchange's own record has. Its path starts with a bond already parted, so its barrier may be only a later part's. It lies at whichever site of one amorphous patch its own search chose, so a difference from another member can be that of their sites.", "r²SCAN+rVV10": 0.93, "HSE06-D3(BJ)": 0.9, "rev-vdW-DF2": 0.82, "RPBE": 0.32}], "agreement": {"margin": 0.03, "all methods but CCSD(T) on a cluster and RPBE and ωB97M-V on a cluster": {"on_each_member's_sign": {"agree": 4, "disagree": 0}, "on_each_pair's_order": {"agree": 4, "disagree": 1, "too_close_to_tell": 1}}, "all methods": {"on_each_member's_sign": {"agree": 4, "disagree": 0}, "on_each_pair's_order": {"agree": 4, "disagree": 1, "too_close_to_tell": 1}}, "HSE06-D3(BJ) against r²SCAN+rVV10": {"on_each_member's_sign": {"agree": 4, "disagree": 0}, "on_each_pair's_order": {"agree": 4, "disagree": 1, "too_close_to_tell": 1}, "mean_difference": -0.0675, "mean_absolute_difference_as_percent_of_the_mean_size": 8.1, "mean_absolute_difference_in_changes_between_members_as_percent_of_their_mean_size": 32.3}, "rev-vdW-DF2 against r²SCAN+rVV10": {"on_each_member's_sign": {"agree": 4, "disagree": 0}, "on_each_pair's_order": {"agree": 5, "disagree": 0, "too_close_to_tell": 1}, "mean_difference": -0.103, "mean_absolute_difference_as_percent_of_the_mean_size": 12.3, "mean_absolute_difference_in_changes_between_members_as_percent_of_their_mean_size": 9.4}, "ωB97M-V against r²SCAN+rVV10": {"on_each_member's_sign": {"agree": 2, "disagree": 0}, "on_each_pair's_order": {"agree": 0, "disagree": 0, "too_close_to_tell": 1}, "mean_difference": -0.08, "mean_absolute_difference_as_percent_of_the_mean_size": 11.1, "mean_absolute_difference_in_changes_between_members_as_percent_of_their_mean_size": null}, "RPBE against r²SCAN+rVV10": {"on_each_member's_sign": {"agree": 4, "disagree": 0}, "on_each_pair's_order": {"agree": 5, "disagree": 0, "too_close_to_tell": 1}, "mean_difference": -0.595, "mean_absolute_difference_as_percent_of_the_mean_size": 71.3, "mean_absolute_difference_in_changes_between_members_as_percent_of_their_mean_size": 45.8}}}]}